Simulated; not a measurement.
{"property": "formation energy and charge levels of a defect in a 2D semiconductor or insulator", "host": "monolayer MoSe₂ (2H)", "formula": "MoSe2", "defect": "O on a site of Se beside a vacancy on a site of Se in the same plane of atoms", "symbol": "O_Se–v_Se", "series": ["Atoms on a site of Se, beside a vacancy on a site of Se in the same plane of atoms, in monolayer MoSe₂, with what is put in changing", "Monolayers with O on the site of an anion beside a vacancy on the site of an anion in the same plane of atoms, with the host changing"], "method": "Plane-wave PAW DFT in our DFT code, on a free-standing monolayer that repeats only in its plane, with no symmetry and no vibrations. r²SCAN+rVV10 made 69 rough relaxations in a cell of 48 sites at one k-point, from different sites, remade bonds, random moves and net spins, and from the lowest neutral shapes among 120 relaxations in the learned potential PET-MAD and in another. r²SCAN+rVV10 relaxed the lowest few at each charge in the main cell of 108 sites at Γ, and HSE06, which has no dispersion here, relaxed the lowest few of those, and each charge's shape at the next. r²SCAN+rVV10 also tried HSE06's lowest. rev-vdW-DF2 relaxed only r²SCAN+rVV10's lowest, or failing that HSE06's. Each of these three functionals has its own lattice, which is held. Forces were brought under 0.025 eV/Å. The charges from −2 to +2 were tried. The screened hybrid is a single point on HSE06's structure. It is r²SCAN with a share of exact exchange that follows the sheet's calculated screening, from 6% at short range to 100% at long range. Spin–orbit coupling is only in the values that name it, which are single points with any moment along the normal. Each listed charge's lowest state in the main cell was tested by our DFT code's search for lower electronic states. A charged cell is corrected to a lone defect by our own form of the dielectric-slab correction (after Komsa and others, Phys. Rev. X 4, 031044), with r²SCAN+rVV10's static polarisabilities and the far atoms' potentials.", "lab_check_and_known_error": "This kind missed its lab check for levels, sites and ionisation energies, and passed it for the type of doping. The levels were measured by tunnelling in Mo and W dichalcogenides on substrates, while these sheets are free, and are themselves uncertain by 0.1 to 0.35 eV. With spin–orbit shifts added, HSE06's one-electron levels missed 21 measured depths by 0.30 eV on average (14% of the gap, against a mark of 10%), mostly by being shallower, and ordered 87% of clearly different pairs rightly. Its charge transition levels missed 12 by 0.29 eV (15%), the screened hybrid's by 0.27 (14%), and both ordered only 55% rightly. HSE06 had the measured type of doping in 24 of 26 cases, and the site, shape or spin in 10 of 14, some of them measured on thicker crystals, and two hosts' ionisation energies missed by 3% on average. Before doubtful measurements were set aside those were 25 of 29, 10 of 15 and, for three hosts, 6%. No formation energy was checked against a measurement. In r²SCAN+rVV10, and mostly in Mo and W dichalcogenides, a cell about twice as large moved formation energies and levels by 0.02 eV on average (under 1% of the mean energy or gap), though a shallow carrier's can move by 0.2. In that functional VASP repeated 49 formation energies to 0.02 eV on average (0.7% of their mean size), and 99 levels to under 0.01 eV (0.3% of the gap). In 59 cases from across this kind, a search with three times the starts found an HSE06 state that was over 0.1 eV lower (4% of a typical gap) at 10 of 195 charges, by up to 0.85 eV, though at none in a Mo or W dichalcogenide.", "definitions": "A defect counts as named while its guests stay near their sites and no other atom leaves its own by most of a bond. Other defects of the same atoms, such as swaps, weren't searched in full. Charge transition levels are thermodynamic, between the lowest shapes and spins found at each charge, and include the weakly screened energy of charging a sheet in vacuum. Of the band gaps, only the screened hybrid's and G₀W₀'s have that energy too, so a level just beyond another method's edge (a negative depth) can be inside a free sheet's gap. The screened hybrid's depths can be a few tenths of an eV too large, as its gap is mostly wider than G₀W₀'s and lacks spin–orbit coupling. A substrate or a dielectric would narrow the gap, and make donors and acceptors shallower. A carrier spreads over the cell if its mean weight on the outer half of the atoms is over 60% of that on all. A charge that is only such a carrier isn't counted, and a method that doesn't hold a charge has no value for its levels. A defect that is positive at mid-gap acts as a donor, and one that is negative as an acceptor, while a neutral one may still be a deep trap. There two charges are given where a level lies within 0.1 eV, and a neutral defect's spread carrier counts as given up. The screening length is 2π times the in-plane polarisability. One-electron levels are Kohn–Sham eigenvalues above that method's valence band, aligned by the far atoms with no charge correction. They're among the ten bands on either side of the last filled one, less those that spread over the cell. Without spin or spin–orbit coupling each holds two electrons. HSE06's solid reservoirs have r²SCAN+rVV10's cells, which are scaled to its own minimum unless they hold layers, chains or molecules. In a limit that is rich in one of the host's elements, the monolayer sets the other's, and no further compound is considered. A method in which the monolayer is unstable against its elements has no such limits. Heights count from the bent sheet, and nearest atoms are in Å from the defect's middle, with z along the normal. Moments are Hirshfeld's. A small v is a vacancy.", "notes": ["O_Se–v_Se(-1) has opposed moments in HSE06, which favours them, so it may be a broken-symmetry stand-in for the true spin state. Its largest moment is 0.8 μB there, and 0.7 in r²SCAN+rVV10.", "At the charge +2, HSE06 didn't hold a further hole at the defect.", "In HSE06 the level to the charge -2 lies well inside the conduction band, and isn't listed.", "In the screened hybrid the charge +1 is stable over less than 0.15 eV, which is within the method's error."], "host_values": {"lattice_constants_Å": {"HSE06": [3.281], "r²SCAN+rVV10": [3.304], "rev-vdW-DF2": [3.304]}, "bonds_in_HSE06_Å": {"Mo–Se": [2.51]}, "band_gap_eV": {"HSE06": 1.98, "screened hybrid": 2.44, "r²SCAN+rVV10": 1.57, "rev-vdW-DF2": 1.49, "r²SCAN+rVV10 with spin–orbit coupling": 1.46, "G₀W₀ from r²SCAN, on HSE06's structure": 2.18}, "valence_band_from_the_vacuum_eV": {"HSE06": -5.72, "screened hybrid": -5.99, "r²SCAN+rVV10": -5.58, "rev-vdW-DF2": -5.53, "r²SCAN+rVV10 with spin–orbit coupling": -5.48}, "static_screening_length_in_r²SCAN+rVV10_Å": 49.5, "carriers_trapped_by_the_perfect_sheet": {"about": "In the same cells and methods, the sheet with no defect was searched for a pair of holes or of electrons that traps itself, from joined atoms and broken bonds, and in HSE06 for a single carrier, from a few distortions. A positive depth means that they are lower trapped than in the band, and a negative one that the state is metastable. No barrier to trapping was calculated, and none of this was checked against a measurement.", "states": [{"carriers": "an electron", "structure_in_HSE06": "No bond is made or broken. The largest moment is 0.53 μB, on Mo.", "transition": "(0/-1)", "below_the_conduction_band_eV": {"HSE06": -0.29, "screened hybrid": -0.07}}]}, "formation_energy_eV_per_formula_unit": {"HSE06": -2.31, "r²SCAN+rVV10": -2.05, "rev-vdW-DF2": -1.85}}, "formation_energy_when_neutral_eV": {"from O₂ gas and solid Se (P3_121)": {"HSE06": 1.69, "r²SCAN+rVV10": 1.28, "rev-vdW-DF2": 0.98}, "on the two limits": "They are lower bounds, since a guest's own compounds with the host's elements may form first, which can raise them by several eV.", "Mo-rich, with O from O₂ gas": {"HSE06": -0.62, "r²SCAN+rVV10": -0.77, "rev-vdW-DF2": -0.86}, "Se-rich, with O from O₂ gas": {"HSE06": 1.69, "r²SCAN+rVV10": 1.28, "rev-vdW-DF2": 0.98}}, "energy_to_part_it_into_its_two_neutral_defects_eV": {"HSE06": 0.03, "r²SCAN+rVV10": 0.04, "rev-vdW-DF2": 0.04}, "charge_with_the_Fermi_level_at_mid_gap": {"HSE06": "0", "screened hybrid": "0", "r²SCAN+rVV10": "0", "rev-vdW-DF2": "0"}, "charges_stable_within_the_gap": {"HSE06": [0, -1], "screened hybrid": [1, 0, -1]}, "charge_transition_levels": [{"transition": "(+1/0)", "from_the_vacuum_eV": {"HSE06": -5.87, "screened hybrid": -5.9, "r²SCAN+rVV10": -5.86, "r²SCAN+rVV10 with spin–orbit coupling": -5.86}, "above_the_valence_band_eV": {"HSE06": -0.15, "screened hybrid": 0.09, "r²SCAN+rVV10": -0.28, "r²SCAN+rVV10 with spin–orbit coupling": -0.38}, "below_the_conduction_band_eV": {"HSE06": 2.13, "screened hybrid": 2.35, "r²SCAN+rVV10": 1.85, "r²SCAN+rVV10 with spin–orbit coupling": 1.84}}, {"transition": "(0/-1)", "from_the_vacuum_eV": {"HSE06": -4.33, "screened hybrid": -4.28, "r²SCAN+rVV10": -4.28, "rev-vdW-DF2": -4.2, "r²SCAN+rVV10 with spin–orbit coupling": -4.28}, "above_the_valence_band_eV": {"HSE06": 1.4, "screened hybrid": 1.7, "r²SCAN+rVV10": 1.3, "rev-vdW-DF2": 1.33, "r²SCAN+rVV10 with spin–orbit coupling": 1.21}, "below_the_conduction_band_eV": {"HSE06": 0.58, "screened hybrid": 0.73, "r²SCAN+rVV10": 0.27, "rev-vdW-DF2": 0.16, "r²SCAN+rVV10 with spin–orbit coupling": 0.26}}], "agreement_of_the_methods": "HSE06, r²SCAN+rVV10 and rev-vdW-DF2 agree on the sign of the formation energy from the elements, and span 0.71 eV, or 42% of the largest. HSE06, screened hybrid, r²SCAN+rVV10 and rev-vdW-DF2 agree on its charge at mid-gap. From the vacuum, the 3 functionals' (+1/0) levels span 0.04 eV, or 2% of HSE06's gap. From the vacuum, the 4 functionals' (0/-1) levels span 0.13 eV, or 7% of HSE06's gap.", "states": [{"charge": 1, "method": "HSE06", "net_spin_μB": 1, "structure": "One O lies 0.71 Å inwards from a site of Se, with 3 Mo at 2.00 and 2.04 (×2) Å. A site of Se is empty, and around it Mo–Mo is 3.21, 3.24 and 3.38 Å, against 3.28 Å in the perfect sheet. The two sites are 3.28 Å apart, in one plane of atoms.", "largest_moments_μB": ["Mo 0.31", "Mo 0.30", "Mo 0.11", "Mo 0.06", "Mo 0.06"], "Bader_charges_e": ["O -1.10"], "one_electron_levels_in_the_gap_eV": {"HSE06": ["1.19: up, empty, 72% on Mo, 27% on Se", "1.23: up, empty, 70% on Mo, 27% on Se", "0.45: down, empty, 71% on Mo, 27% on Se", "1.52: down, empty, 71% on Mo, 26% on Se", "1.64: down, empty, 72% on Mo, 26% on Se"], "r²SCAN+rVV10 with spin–orbit coupling": ["0.01: empty", "0.76: empty", "0.80: empty", "0.95: empty", "1.06: empty"]}, "charge_correction_eV": 0.7, "nearest_atoms": ["O 0.81 -1.41 0.82", "Mo -0.68 -0.55 -0.21", "Mo 2.34 -0.52 -0.19", "Mo 0.84 -3.21 -0.15", "Mo -2.41 2.34 -0.11", "Mo 0.80 2.33 -0.15", "Se 0.82 -1.46 -1.99", "Se 2.30 1.30 1.54", "Se -2.27 -1.35 1.53", "Se 3.97 -1.41 1.54", "Se -0.74 -4.18 1.57", "Se 0.79 4.15 1.57", "Se -3.99 1.42 1.60", "Se 2.42 -4.19 1.56", "Se -2.40 4.18 1.59", "Se -0.82 1.39 -1.77", "Mo -2.41 -3.30 -0.06"]}, {"charge": 0, "method": "HSE06", "net_spin_μB": 0, "structure": "One O lies 0.72 Å inwards and 0.07 Å sideways from a site of Se, with 3 Mo at 2.02 (×2) and 2.06 Å. A site of Se is empty, and around it Mo–Mo is 3.08, 3.12 and 3.24 Å, against 3.28 Å in the perfect sheet. The two sites are 3.28 Å apart, in one plane of atoms. The sheet bends by 0.1 Å across the cell.", "Bader_charges_e": ["O -1.10"], "one_electron_levels_in_the_gap_eV": {"HSE06": ["1.58: empty, 71% on Mo, 27% on Se", "1.67: empty, 73% on Mo, 26% on Se"], "r²SCAN+rVV10 with spin–orbit coupling": ["1.04 (×2): empty", "1.15 (×2): empty"]}, "nearest_atoms": ["O 0.80 -1.39 0.80", "Mo -0.68 -0.50 -0.25", "Mo 2.34 -0.54 -0.21", "Mo 0.83 -3.22 -0.16", "Mo -2.34 2.28 -0.15", "Mo 0.74 2.27 -0.19", "Se 0.82 -1.47 -2.01", "Se 2.26 1.27 1.52", "Se -2.25 -1.32 1.51", "Se 0.77 4.10 1.55", "Se 3.97 -1.42 1.53", "Se -3.94 1.39 1.57", "Se -0.74 -4.18 1.57", "Se -2.37 4.13 1.56", "Se 2.42 -4.19 1.55", "Se -0.82 1.37 -1.88", "Mo -2.40 -3.30 -0.08"]}, {"charge": -1, "method": "HSE06", "net_spin_μB": 1, "structure": "One O lies 0.73 Å inwards from a site of Se, with 3 Mo at 2.02 and 2.04 (×2) Å. A site of Se is empty, and around it Mo–Mo is 3.10, 3.27 and 3.31 Å, against 3.28 Å in the perfect sheet. The two sites are 3.28 Å apart, in one plane of atoms. The sheet bends by 0.2 Å across the cell.", "largest_moments_μB": ["Mo 0.77", "Mo 0.70", "Mo -0.49", "Mo -0.14"], "Bader_charges_e": ["O -1.11"], "one_electron_levels_in_the_gap_eV": {"HSE06": ["0.62: up, filled, 70% on Mo, 29% on Se", "0.17: down, filled, 70% on Mo, 29% on Se"], "r²SCAN+rVV10 with spin–orbit coupling": ["0.13: filled", "0.76: filled", "1.40: empty"]}, "charge_correction_eV": 0.73, "nearest_atoms": ["O 0.80 -1.41 0.77", "Mo 2.35 -0.55 -0.20", "Mo -0.71 -0.55 -0.30", "Mo 0.84 -3.21 -0.19", "Mo -2.34 2.32 -0.16", "Mo 0.76 2.37 -0.21", "Se 0.87 -1.47 -2.04", "Se 2.25 1.31 1.50", "Se -2.25 -1.32 1.52", "Se -3.93 1.41 1.57", "Se 3.98 -1.41 1.54", "Se -0.74 -4.16 1.55", "Se -2.36 4.16 1.56", "Se 0.77 4.15 1.55", "Se 2.41 -4.18 1.54", "Se -0.80 1.38 -1.87", "Mo -2.41 -3.28 -0.09"]}], "run_times": ["r²SCAN+rVV10 single point in our DFT code (48 atoms): 16 s on 4 vCPUs (AMD EPYC).", "r²SCAN+rVV10 rough relaxations of the search, up to eight in turn, in our DFT code, 18 runs (47 atoms): 45 to 3,795 s each on 4 vCPUs (AMD EPYC, Intel Xeon).", "relaxations with a learned potential, and not DFT (47 atoms): 12 s on one shared H100.", "relaxations with the learned potential PET-MAD, and not DFT (47 atoms): 59 s on 16 vCPUs (Intel Xeon).", "r²SCAN+rVV10 single point in our DFT code, 6 runs (107 to 108 atoms): 43 to 358 s each on 16 vCPUs (AMD EPYC, Intel Xeon).", "r²SCAN+rVV10 relaxation in our DFT code, 9 runs (107 atoms): 69 to 726 s each on 16 vCPUs (AMD EPYC, Intel Xeon).", "HSE06 single point in our DFT code (108 atoms): 20 s on one H200.", "HSE06 relaxation in our DFT code, 6 runs (107 atoms): 376 to 1,182 s each on 16 vCPUs (AMD EPYC, Intel Xeon).", "HSE06 relaxation in our DFT code (107 atoms): 19 s on one H100.", "HSE06 search for a lower electronic state in our DFT code, 4 runs (107 atoms): 62 to 84 s each on one H100.", "r²SCAN+rVV10 search for a lower electronic state in our DFT code, 5 runs (107 atoms): 342 to 1,645 s each on 16 vCPUs (AMD EPYC, Intel Xeon).", "screened hybrid single point in our DFT code (108 atoms): 43 s on one H200.", "screened hybrid single point with a search for a lower electronic state in our DFT code, 4 runs (107 atoms): 52 to 161 s each on one H100.", "rev-vdW-DF2 single point in our DFT code (108 atoms): 37 s on 16 vCPUs (AMD EPYC).", "rev-vdW-DF2 relaxation with a search for a lower electronic state in our DFT code, 4 runs (107 atoms): 115 to 553 s each on 16 vCPUs (AMD EPYC, Intel Xeon).", "r²SCAN+rVV10 spin–orbit single point in our DFT code (108 atoms): 20 s on one H200.", "r²SCAN+rVV10 spin–orbit single point with a search for a lower electronic state in our DFT code, 4 runs (107 atoms): 23 to 65 s each on one H100."]}